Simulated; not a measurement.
{"formula": "La3MgAlS7", "space_group": "P6_3", "property": "point defect", "of": {"defect": "Li on Mg's site"}, "method": {"name": "r²SCAN supercell at one k-point, searched from several starting structures in PBEsol, corrected for its size, and set against HSE06's band edges", "program": "VASP 6.6.1, with our DFT code for the band edges and the permittivity, and pydefect 0.10.1 for the correction", "known_error": "Twenty-four acceptors' levels were 0.26 eV from measured ones on average, and mostly too deep, and localised holes were up to 0.8 eV too deep; formation energies were 0.5 eV off for Schottky and Frenkel pairs, nearly all in halides, and a like calculation of neutral oxygen vacancies was 0.8 eV off."}, "notes": ["Charges from +1 to −1 were calculated, in a supercell of 48 atoms whose images lie 10.3 Å apart. There, at one mean-value k-point, away from Γ, VASP relaxed nine defect structures with PBEsol, and then, with r²SCAN, the best at each charge that the defect held. A relaxation stops, often at its first step in the second functional, once it is predicted to gain under 4 meV more in the first or 8 meV in the second, and that gain is counted. One that runs out of steps may have up to 50 meV left. The size correction (after Kumagai and Oba) uses a static permittivity of 15.4 to 20.0 by axis.", "The remaining notes are on the crystal's structure and ground state.", "The gap in r²SCAN is typically 20 to 30% too narrow, by our tests."], "caution": "Some of these results are doubtful; see the notes after them.", "values": {"host_band_gap_eV": 3.37, "stable_charges": [0, -1], "further_charges_may_be_stable": true, "transition_levels": [{"charges": "0/-1", "above_valence_band_eV": 0.38, "below_conduction_band_eV": 2.99}], "formation_energy_with_fermi_level_at_valence_band_top_eV": {"+1": 0.91, "0": 0.88, "-1": 1.25}, "formation_energy_with_fermi_level_in_mid_gap_eV": -0.43, "growth_for_these_energies": {"favours_the_defect": "most", "chemical_potentials_from_elements_at_0_K_eV": {"Li": -2.28, "Mg": -3.21}, "in_equilibrium_with": ["solid La₂S₃ from the Materials Project", "solid La₁₀S₁₉ from the Materials Project", "solid LiAlS₂ from the Materials Project"]}, "unpaired_electrons": {"0": 1, "-1": 0}}, "structure": {"cell": {"a": 10.251, "c": 6.116}, "sites": [["La", "6c", 0.1396, 0.376, 0], ["Mg", "2a", 0, 0, 0.2909], ["Al", "2b", "1/3", "2/3", 0.4201], ["S", "2b", "1/3", "2/3", 0.7834], ["S", "6c", 0.0886, 0.234, 0.5473], ["S", "6c", 0.1031, 0.5833, 0.2743]], "relaxed_in": "r²SCAN", "starting_structure": "a calculated one from the Materials Project"}, "ground_state": {"method": "r²SCAN", "program": "our DFT code", "energy_above_hull_meV_per_atom": 0, "magnetic_order": "none"}, "notes_on_the_results": {"notes": ["Aligned by the mean electrostatic potential, HSE06's valence-band top lies 0.37 eV below r²SCAN's, and its conduction-band bottom 0.20 eV above r²SCAN's, whose gap is 2.80 eV with the supercell's settings. Unless it is said below, a deep level stays put while those edges move, so its depth changes by that edge's shift.", "At the level (0/−1) the hole is localised on a pair of S that were 3.57 Å apart, though it is at the point of spreading. Its energy is taken from the orbital that it empties, in the distorted cell with that orbital filled, since r²SCAN would spread it out, and moves with the valence-band top from r²SCAN to HSE06. In our tests holes that spread this far over their neighbours came out 0.2 to 0.3 eV too deep in a cell of the usual size. It isn't known whether the defect can turn positive, since no starting structure put a second hole into the first one's distortion.", "At a charge of −1, it has 6 S at 2.58 to 2.68 Å and 2 Mg at 2.98 to 3.01 Å, where Mg had 6 S at 2.57 to 2.62 Å and 2 Mg at 3.06 Å. At a charge of 0 the defect has the localised hole. It is shared by two S, which close from 3.57 to 3.28 Å and hold 34% and 22% of its orbital.", "At a charge of +1 it or the atoms near it can rearrange, but the best such structure that was found misses being stable by 0.03 eV where it comes nearest: it has 6 S at 2.39 to 2.80 Å and 1 Mg at 2.75 Å, where Mg had 6 S at 2.57 to 2.62 Å and 2 Mg at 3.06 Å (of which 1 Mg is now 3.54 Å away), and lies 0.4 Å off the site, and 2 S atoms have moved 0.8 Å towards the defect's site, and two S have formed a bond of 2.14 Å.", "The following capture's numbers are only for information, and aren't settled, since the carrier is loosely trapped, and in GaN such a one's emission came out 0.8 eV too low. At a charge of 0 the defect can capture an electron from the conduction-band bottom, which frees 2.99 eV. The atoms then move, by 2.6 amu^½ Å in mass-weighted distance, and give 0.48 eV to phonons, so the emission peaks at 2.51 eV. Of that relaxation, 0.19 eV is the correction for the cell's size, mostly for the ions' polarisation beyond it. The motion and its forces are only those within the cell. By the forces that set off that motion, the phonons' mean energy is 30 meV, and so the Huang–Rhys factor is 16. That makes the band 0.28 eV wide at half its height in the cold, and 0.39 eV at 300 K. The two states' parabolas cross 3.3 eV up, which is the classical barrier to capture without light. Any error in HSE06's gap passes into these energies.", "Much of the conduction-band bottom lies on La, whose 4f levels r²SCAN misplaces, so the defect's levels are less sure than usual.", "With the Fermi level less than 2.12 eV below the conduction-band bottom its energy is below zero, so it would form until it had pushed the Fermi level back.", "Only the nearest neighbours are listed, so longer bonds may be left out. HSE06 often makes so wide a gap too narrow, by a few tenths of an eV or, in the widest, by over 2 eV, so levels may lie further from one edge or both than is given, and one just inside the true gap may be missed. The edges' error also passes into the formation energies of charged states, and of those with a shallow or localised carrier."]}, "run_times": {"this_property": ["Our DFT code, r²SCAN single point (24 atoms, 36 k-points): 25 s on 4 vCPUs (Intel Xeon).", "Our DFT code, HSE06 single point with band energies (24 atoms, 36 k-points, bands at 1 k-point): 2.5 min on 32 vCPUs (Intel Xeon).", "Our DFT code, r²SCAN single point with band energies (24 atoms, 45 k-points, bands at 4 k-points): 27 s on 4 vCPUs (Intel Xeon).", "Our DFT code, r²SCAN DFPT Γ-point phonons, permittivity and Born charges with their ground state (24 atoms, 36 k-points, further k-points of its own for the field's response): 2.2 min on 16 vCPUs (AMD EPYC).", "pydefect, finite-size charge corrections, 15 runs: 2 to 3 s each on 4 vCPUs, summing to 35 s.", "Its runs, timed or not, include those on the perfect crystal, and any on an element, but not those behind its hull of competing phases."]}}